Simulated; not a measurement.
{"formula": "TaNb2Ir", "space_group": "Ama2", "property": "orbital make-up of the electronic states", "method": {"name": "r²SCAN, with Löwdin's projections of the states", "program": "our DFT code", "known_error": "In our tests on 61 crystals, our DFT code and VASP agreed within 0.05 eV on a centre and 1 point on a share nine times in ten, but another choice of orbitals often changes a share by 10 to 60% of itself, and typically moves a centre by 0.1 eV, or by 0.3 for an early metal's d and 0.7 for a metal's p."}, "notes": ["Our DFT code projects the states on free atoms' orbitals, made orthogonal by Löwdin's method, and our own script averages over energy, so counts and shares are approximate.", "A shell's centre is the mean energy of the middle 80% of its filled states, over all its element's atoms, and its marks are the means around their 10% and 90% points. Its count includes its share of the bonds, so a formally empty shell has one too.", "Energies are from the Fermi level, and states are counted down to −12 eV, or −17 for Ta 5d and Nb 4d. A shell may have gaps between its marks, so its centre is a mean and needn't be a level. Weight in a distant band can pull a mark far out, and the centre too.", "Densities of states are of both spins, and are converged to about 5%, except beside narrow peaks and in dips. Those at the Fermi level are averaged over about 0.1 eV, so beside a steep edge they take in its tail.", "The rest of the states lies in shells that aren't named, such as most elements' outer s, or in no orbital, as between the atoms. Most metals' empty p shells aren't projected on, so their neighbours' counts and shares take in part of that weight.", "These states are calculated without spin–orbit coupling, which would split Ir 5d and Ta 5d."], "values": {"filled_shells": {"Ta 5d": {"electrons_per_atom": 3.9, "centre_eV": -2.54, "lower_mark_eV": -4.9, "upper_mark_eV": -0.8}, "Nb 4d": {"electrons_per_atom": 4.2, "centre_eV": -2.51, "lower_mark_eV": -5.0, "upper_mark_eV": -0.8}, "Ir 5d": {"electrons_per_atom": 7.8, "centre_eV": -3.65, "lower_mark_eV": -4.9, "upper_mark_eV": -1.7}}, "states_at_the_fermi_level_per_eV_per_atom": 0.44, "mean_states_per_eV_per_atom_in_ranges_from_the_fermi_level": {"−1.5 to 0 eV": 0.8, "−0.3 to 0 eV": 0.39, "0 to 0.3 eV": 0.66, "0 to 1.5 eV": 0.91}, "shares_at_the_fermi_level_percent": {"Nb 4d": 54, "Ta 5d": 20, "Ir 5d": 15, "the rest": 10}, "states_at_the_fermi_level_per_eV_per_atom_of_its_element": {"Ta 5d": 0.36, "Nb 4d": 0.48, "Ir 5d": 0.27}}, "structure": {"cell": {"a": 5.129, "b": 7.292, "c": 7.291}, "sites": [["Ta", "4b", 0.25, 0.1246, 0], ["Nb", "4a", 0, 0, 0.3747], ["Nb", "4b", 0.25, 0.375, 0.2503], ["Ir", "4b", 0.25, 0.252, 0.625]], "relaxed_in": "r²SCAN", "starting_structure": "a calculated one from the Open Quantum Materials Database"}, "ground_state": {"method": "r²SCAN", "program": "our DFT code", "energy_above_hull_meV_per_atom": 0, "magnetic_order": "none"}, "notes_on_the_results": {"notes": ["Within 1.5 eV of the Fermi level the density of states, per eV and atom and averaged over about 0.1 eV, is highest (1.25) at −1.10 eV. It stays above half of that from −2.43 to −0.78 eV, which reaches beyond those 1.5 eV. Within 1.5 eV of the Fermi level it is lowest (0.38) at −0.15 eV."]}, "run_times": {"this_property": ["Our DFT code, r²SCAN single point with density of states (8 atoms, 7×7×7 k-mesh, 13×13×13 k-mesh for the density of states): 54 s on 16 vCPUs (Intel Xeon)."]}}